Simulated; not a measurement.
{"formula": "AuHfN", "space_group": "Pmmn", "property": "relaxed structure and formation energy", "method": {"name": "r²SCAN", "program": "dft", "known_error": "On compounds other than oxides and halides in our tests, it missed measured formation enthalpies by 0.06 eV per atom and volumes by 1.6% on average. Its competing phases and elements may have used any of our builds. Put on one zero, their energies agreed within 0.13 meV per atom in nine of ten, but about one magnetic run in fifty ended in another state."}, "notes": ["A learned potential took the relaxation's first steps, and DFT finished it. No distortion of lower symmetry was looked for, except any that an order of spins or orbitals brings, so the crystal may be unstable against one.", "The values with spin–orbit coupling rest on a further run, with no atom moved. All the others leave it out.", "The hull is built from a list of measured and predicted phases of these elements, in the same method. Most of those were relaxed by a learned potential and then loosely by DFT, which in a few left the potential's cell as it was.", "In our tests the cohesive energies of 22 transition metals missed by 0.4 eV per atom on average, and a compound carries its elements' errors in proportion.", "The states at the Fermi level are averaged over about 0.1 eV.", "The formation energy is relative to fcc Au, hcp Hf and N₂ molecules.", "Our list of phases has no other structure of this formula, so none was compared."], "values": {"formation_energy_eV_per_atom": -1.243, "energy_above_hull_meV_per_atom": 39, "cohesive_energy_eV_per_atom": 6.1, "band_gap_eV": 0.0, "states_at_fermi_level_per_eV_per_atom": 0.15, "unenhanced_sommerfeld_coefficient_mJ_per_K2_per_mol_of_atoms": 0.36, "density_g_per_cm3": 13.51, "volume_Å3_per_atom": 15.96, "magnetic_order": "none", "formation_energy_with_spin_orbit_eV_per_atom": -1.251, "band_gap_with_spin_orbit_eV": 0.0, "states_at_fermi_level_with_spin_orbit_per_eV_per_atom": 0.15, "dimensions_of_bonding": 3, "is_polar": false, "nearest_neighbours_Å": {"Hf–N": 2.11, "Au–Au": 2.74}, "neighbours": {"Au": "4 Au at 2.74 Å and 4 Hf (2 at 2.98 and 2 at 3.08 Å)", "Hf": "4 N (2 at 2.11 and 2 at 2.14 Å), 4 Au (2 at 2.98 and 2 at 3.08 Å) and 6 Hf (4 at 3.25 and 2 at 3.71 Å)", "N": "4 Hf (2 at 2.11 and 2 at 2.14 Å)"}, "lowest_mixture_of_other_formulas": [{"formula": "Hf7N8", "space_group": "P-1", "share_of_atoms": 0.625, "formation_energy_eV_per_atom": -1.907, "structure_is_from": "OQMD"}, {"formula": "HfAu4", "space_group": "Pnma", "share_of_atoms": 0.208, "formation_energy_eV_per_atom": -0.433, "structure_is_by_analogy": true}, {"formula": "Au", "share_of_atoms": 0.167}], "energy_above_that_mixture_meV_per_atom": 39}, "structure": {"origin_choice": 2, "cell": {"a": 3.708, "b": 4.032, "c": 6.404}, "sites": [["Au", "2a", 0.25, 0.25, 0.0001], ["Hf", "2b", 0.25, 0.75, 0.636], ["N", "2a", 0.25, 0.25, 0.5226]], "relaxed_in": "r²SCAN", "before_relaxation": {"source": "a calculated one from the Alexandria database", "space_group": "Pmmn", "origin_choice": 2, "cell": {"a": 3.799, "b": 3.986, "c": 6.485}, "sites": [["Au", "2a", 0.25, 0.25, 0.0007], ["Hf", "2b", 0.25, 0.75, 0.6341], ["N", "2a", 0.25, 0.25, 0.5133]]}}, "notes_on_the_results": {"notes": ["Through its 4 N, Hf shares edges with 4 Hf, and corners with 4 Hf (Hf–N–Hf 123 to 140°). That count leaves out Au.", "No lower state came from starting with parallel spins.", "Its electrons could fill whole bands, but these overlap the next by at least 1.01 eV."]}, "run_times": {"relaxation_and_ground_state": ["The learned potential PET-MAD, first guess at the structure, which DFT may not use (6 atoms): 18 s on 4 vCPUs (AMD EPYC).", "r²SCAN single point, 4 runs (6 atoms): from 7 s (90 k-points, spin-polarised) to 13 s (336 k-points, spin-polarised, light settings) on 4 vCPUs (AMD EPYC), summing to 40 s.", "r²SCAN relaxation (6 atoms, 392 k-points, 9 steps): 24 s on 4 vCPUs (AMD EPYC).", "r²SCAN relaxation (6 atoms, 900 k-points, 13 steps): 26 s on 16 vCPUs (AMD EPYC).", "r²SCAN single point with band energies (6 atoms, 448 k-points, bands at 380 k-points): 10 s on 16 vCPUs (AMD EPYC).", "r²SCAN single point with density of states (6 atoms, 192 k-points, 1,536-point k-mesh for the density of states): 18 s on 4 vCPUs (AMD EPYC).", "r²SCAN+SOC single point with density of states (6 atoms, 192 k-points, 1,536-point k-mesh for the density of states): 22 s on 16 vCPUs (AMD EPYC).", "Together these used 22 vCPU-minutes."]}}